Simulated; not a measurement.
{"formula": "Sr2BeO3", "space_group": "Cmce", "property": "effective masses", "method": {"name": "r²SCAN without spin–orbit coupling or phonons, as the bare bands' conductivity masses, averaged over each edge's carriers at 300 K", "program": "The DFT code and BoltzTraP2 26.3.1", "known_error": "In our tests against HSE06 with spin–orbit coupling, r²SCAN's mean masses were 8% off for the electrons of 12 semiconductors and 13% off for the holes of nine, which were mostly too light."}, "notes": ["A carrier's mass is the harmonic mean over directions.", "The distance to the next band is the least at one k-point, among the states within 0.1 eV of the edge.", "Coordinates of k are in the reciprocal axes of the conventional cell.", "The remaining notes are on the crystal's structure and ground state.", "The gap in r²SCAN is typically 20 to 30% too narrow, by our tests."], "values": {"electron_mass_mₑ": 0.65, "electron_masses_by_direction_mₑ": {"along b": 0.45, "along c": 0.61, "along a": 1.4}, "electron_density_of_states_mass_mₑ": 0.72, "effective_density_of_conduction_states_at_300_K_per_cm3": 1.5e+19, "conduction_bottom_at": "zone-boundary point k = (0, 1, 0)", "distance_to_the_next_conduction_band_eV": 0.19, "hole_mass_mₑ": 2.2, "hole_masses_by_direction_mₑ": {"along a": 1.1, "along b": 3.4, "along c": 6.9}, "hole_density_of_states_mass_mₑ": 2.7, "effective_density_of_valence_states_at_300_K_per_cm3": 1.1e+20, "valence_top_at": "Γ", "distance_to_the_next_valence_band_eV": 0.0}, "structure": {"cell": {"a": 5.264, "b": 10.491, "c": 11.51}, "sites": [["Sr", "8f", 0, 0.0586, 0.1487], ["Sr", "8f", 0, 0.1463, 0.5769], ["Be", "8f", 0, 0.2446, 0.3308], ["O", "8e", 0.25, 0.2693, 0.25], ["O", "8f", 0, 0.0822, 0.3666], ["O", "8f", 0, 0.1584, 0.9479]], "relaxed_in": "r²SCAN", "starting_structure": "a calculated one from the Alexandria database"}, "ground_state": {"method": "r²SCAN", "program": "dft", "energy_above_hull_meV_per_atom": 15, "magnetic_order": "none"}, "run_times": {"this_property": ["r²SCAN single point with band energies, 6 runs (24 atoms, 30 k-points): from 6 s (bands at 40 k-points) to 48 s (bands at 320 k-points) on 16 vCPUs, summing to 2.6 min.", "BoltzTraP2, band interpolation and Boltzmann transport (24 atoms, 13 bands, 497 irreducible k-points): 21 s on 4 vCPUs (AMD EPYC).", "Together these used 43 vCPU-minutes."]}}